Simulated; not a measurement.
{"material": "amorphous SiO₂/largely crystalline HfO₂ with an oxide layer of 75% Y and 25% Sr", "family": "dipole layers between amorphous silica and largely crystalline hafnia", "design": {"dopant": "Sr", "codopant": "Y", "share": 75}, "added_cations_1e14_per_cm2": {"Sr": 1.81, "Y": 5.44}, "method": "Learned potentials made this structure. NEP89 quenched the two films, and PET-MAD relaxed them, and then, with every mass set to 25 u, melted the middle of the stack at 5000 K, held it at 3200 K for 4.5 ps, cooled it to 1400 K in 9 ps and then to 100 K, and relaxed it. r²SCAN at 500 eV (PAW, Γ point, dipole correction) then relaxed it for up to 12 steps, towards 0.12 eV/Å. Atoms tagged 0 stayed where the potentials put them, and those tagged 2 moved as one body. The undoped stacks' and crystalline oxides' values were calculated beforehand in the DFT code, with the same PAW files. A threshold shift is the vacuum step of a blank, which is the same stack with a layer of HfO₂, less this stack's.", "check_against_measurements": "This method missed its check: for six elements, differences between mean shifts were 0.32 V off, where 0.25 was allowed and predicting no change gives 0.44. That supports a large change's direction, and not its size. The other quantities are unchecked. Measured with Sr alone, in other stacks: the most negative of five caps of unknown dose (Kirsch et al., Applied Physics Letters, 2008), whose shifts were 0.25 to 0.6 V in size (Sivasubramani et al., VLSI Symposium 2007). Measured with Y alone, in other stacks: −0.14 V for 0.1 nm of its oxide, and −0.22 V for 0.7 nm (Zheng et al., IEEE Transactions on Electron Devices, 2022).", "limits": "There is no silicon channel, gate metal or fixed charge, and the layer was put at the interface by hand. The potentials have no explicit long-range electrostatics. PET-MAD's energies favour large dipoles more than r²SCAN's do, so it probably exaggerates differences between layers. The slab's free faces can set its gap. The melt's height is fixed by an assumed volume for each oxide, which the added thickness mostly repeats.", "note": "This is one small glass. Its step scatters from glass to glass by 0.6 to 1.2 V, depending on the layer, so only the mean of many is a prediction. A state's shares are as the DFT code divides it among the atoms, and another division would give other shares.", "zero_of_the_shifts": "The blank only adds HfO₂ to HfO₂, which should shift nothing, yet its vacuum step lies 0.26 ± 0.05 V from that of the stack with no layer, for an unknown cause. So the zero of these shifts is unsure by about that much, and those from the blank were mostly more negative than the measured ones.", "threshold_shift_of_all_cells_V": {"mean": -0.587, "standard_error": 0.08, "cells": 128, "mean_from_the_stack_with_no_layer": -0.322}, "r2SCAN": {"vacuum_step_hafnia_less_silica_eV": -0.316, "slab_gap_eV": 3.758, "highest_filled_state_shares": {"Si": 0.0, "O": 0.95, "Hf": 0.02, "Sr": 0.01, "Y": 0.02}, "lowest_empty_state_shares": {"Si": 0.09, "O": 0.56, "Hf": 0.02, "Sr": 0.02, "Y": 0.31}, "threshold_shift_V": -1.601, "largest_force_left_eV_per_angstrom": 0.117, "dopants": {"Sr": {"effective_coordination_number": 5.45, "oxygen_bond_angstrom": 2.601, "share_of_its_oxygens_on_Si": 0.4, "share_of_its_oxygens_on_Hf": 0.8}, "Y": {"effective_coordination_number": 5.27, "oxygen_bond_angstrom": 2.244, "share_of_its_oxygens_on_Si": 0.67, "share_of_its_oxygens_on_Hf": 0.44}}, "Si_O_Si_bridges": 39, "oxygens_on_one_Si": 18, "O_O_bonds": 0}, "structure_from_the_learned_potentials": {"cell_angstrom": [10.5, 10.5, 29.0], "elements": "Si Si O O Si O Si O O O O O Si O O O Si O O O O Si O O Si O O O O O Si O O O O O O Si O O Si O O O Si O O O O O O Si O Si O O O Si O Si Si O Si Si Si Si Si O Si O Si O O O O Hf O Hf O O Hf O O Hf Hf Hf O Hf Hf O Hf O O O O O O O O Hf Hf O O O Hf Hf O Hf O O O O O Hf O O Hf Hf O O O Hf O O O O O Hf O O O Hf Hf O O O O Hf Hf Hf O O O O O O Sr Y Y O O O Y Y Sr O Y O O O O Y O", "tags": "1110110010101001010011110011100110001110111001110010000001111010000001102221222211111211211112222121222122122211211222111121112111222122112121211111111111111111111", "positions_angstrom": [[0.758, 7.913, 10.372], [10.231, 2.213, 11.853], [9.629, 7.655, 9.944], [8.092, 8.083, 7.688], [0.257, 2.997, 9.001], [5.123, 6.549, 12.033], [3.524, 4.917, 7.713], [3.116, 3.634, 6.769], [1.572, 8.659, 9.184], [4.098, 6.416, 5.222], [4.011, 3.329, 11.404], [0.769, 2.7, 5.792], [3.798, 9.09, 16.249], [2.774, 8.664, 6.192], [2.64, 6.227, 7.354], [7.58, 1.586, 9.711], [5.498, 5.743, 5.854], [0.585, 4.404, 9.634], [1.29, 6.825, 5.266], [4.812, 10.078, 5.786], [3.932, 8.47, 10.348], [4.734, 3.456, 9.975], [1.474, 6.68, 10.983], [2.451, 0.103, 10.625], [6.309, 0.128, 5.98], [5.06, 5.32, 7.36], [7.471, 7.14, 13.549], [7.576, 6.0, 11.326], [3.575, 4.459, 9.274], [6.863, 2.955, 7.423], [2.055, 2.389, 6.749], [5.094, 2.139, 9.106], [10.041, 9.195, 17.993], [10.346, 6.828, 7.607], [1.585, 2.335, 8.307], [8.13, 5.674, 8.701], [0.585, 0.929, 12.556], [7.651, 1.121, 11.301], [8.508, 10.268, 11.427], [6.619, 6.899, 5.798], [9.65, 9.025, 16.386], [10.406, 1.994, 10.256], [5.969, 6.968, 9.588], [3.594, 10.123, 8.221], [2.75, 7.057, 5.961], [6.211, 1.049, 11.96], [6.132, 4.298, 10.001], [6.209, 8.792, 11.595], [6.418, 1.572, 5.22], [9.166, 7.465, 5.366], [8.638, 2.18, 12.18], [3.431, 10.082, 6.614], [10.021, 4.987, 5.855], [7.791, 7.989, 6.08], [2.642, 0.963, 6.25], [6.151, 4.342, 5.246], [6.517, 0.387, 7.565], [5.265, 7.715, 10.865], [8.047, 8.846, 16.198], [2.936, 9.482, 9.538], [1.574, 10.254, 11.955], [9.66, 3.036, 7.776], [6.934, 5.664, 9.83], [9.029, 7.041, 8.527], [10.364, 6.546, 5.996], [6.956, 3.012, 5.79], [6.589, 1.735, 8.45], [8.534, 3.008, 5.393], [9.867, 3.431, 6.201], [0.469, 3.475, 12.53], [6.583, 6.056, 12.734], [7.341, 9.453, 5.527], [6.036, 7.45, 23.773], [8.428, 9.199, 21.766], [3.228, 0.449, 23.721], [4.831, 1.605, 16.177], [5.707, 2.2, 21.962], [9.845, 0.446, 22.251], [6.035, 0.45, 23.774], [3.179, 9.201, 21.764], [8.578, 5.79, 19.415], [0.814, 2.423, 16.267], [1.361, 2.648, 18.962], [3.18, 2.026, 19.609], [1.262, 6.877, 17.279], [7.18, 9.199, 23.351], [4.096, 2.406, 17.893], [8.279, 2.13, 19.612], [4.594, 7.45, 22.247], [4.326, 5.654, 17.981], [3.456, 9.19, 19.609], [4.596, 9.123, 17.752], [9.677, 7.386, 20.177], [5.707, 5.699, 21.961], [3.178, 2.201, 21.764], [0.786, 0.446, 23.777], [3.178, 5.703, 21.764], [7.482, 7.98, 18.778], [8.476, 3.951, 23.725], [5.516, 4.087, 18.099], [1.932, 5.697, 23.352], [6.035, 3.951, 23.775], [0.456, 9.198, 21.964], [2.642, 2.622, 14.546], [7.181, 5.699, 23.352], [1.931, 2.198, 23.352], [9.259, 2.42, 17.873], [7.18, 2.199, 23.352], [0.786, 3.948, 23.78], [3.227, 3.95, 23.72], [4.442, 7.481, 20.198], [2.198, 7.724, 18.92], [8.428, 2.201, 21.767], [1.153, 4.043, 14.623], [1.512, 5.132, 16.281], [3.228, 7.45, 23.723], [9.844, 7.447, 22.252], [4.595, 3.951, 22.247], [4.45, 0.445, 20.164], [9.349, 3.986, 20.002], [6.571, 2.88, 19.321], [3.266, 5.869, 19.59], [0.456, 5.698, 21.965], [9.74, 0.518, 20.091], [1.563, 5.281, 18.766], [7.179, 5.26, 18.122], [0.455, 2.198, 21.967], [6.649, 9.438, 17.551], [4.13, 3.96, 20.051], [10.233, 10.428, 15.79], [0.788, 7.448, 23.776], [1.932, 9.196, 23.351], [9.844, 3.947, 22.252], [2.525, 4.941, 13.42], [8.477, 7.45, 23.726], [8.477, 0.448, 23.724], [7.497, 0.098, 18.938], [8.826, 9.153, 19.688], [4.595, 0.451, 22.249], [0.386, 3.924, 17.72], [5.706, 9.2, 21.961], [2.19, 0.182, 19.086], [8.428, 5.702, 21.767], [2.643, 10.055, 13.15], [9.808, 5.786, 17.824], [0.547, 9.002, 11.616], [8.269, 2.319, 15.55], [1.6, 0.802, 14.834], [4.988, 10.196, 13.148], [6.489, 0.692, 16.549], [10.358, 7.659, 15.917], [6.303, 4.733, 13.544], [1.997, 4.682, 11.262], [4.378, 3.635, 13.556], [8.222, 6.096, 15.816], [9.674, 4.238, 15.168], [8.383, 8.299, 11.878], [4.968, 1.556, 14.202], [4.977, 9.079, 15.149], [3.178, 0.14, 16.177], [5.793, 3.403, 16.181], [0.432, 0.817, 18.036], [2.616, 8.02, 16.246]]}, "structure_after_r2SCAN": {"cell_angstrom": [10.5, 10.5, 29.0], "elements": "Si Si O O Si O Si O O O O O Si O O O Si O O O O Si O O Si O O O O O Si O O O O O O Si O O Si O O O Si O O O O O O Si O Si O O O Si O Si Si O Si Si Si Si Si O Si O Si O O O O Hf O Hf O O Hf O O Hf Hf Hf O Hf Hf O Hf O O O O O O O O Hf Hf O O O Hf Hf O Hf O O O O O Hf O O Hf Hf O O O Hf O O O O O Hf O O O Hf Hf O O O O Hf Hf Hf O O O O O O Sr Y Y O O O Y Y Sr O Y O O O O Y O", "tags": "1110110010101001010011110011100110001110111001110010000001111010000001102221222211111211211112222121222122122211211222111121112111222122112121211111111111111111111", "positions_angstrom": [[0.76, 7.902, 10.344], [10.183, 2.241, 11.816], [9.631, 7.666, 9.927], [8.092, 8.083, 7.688], [0.263, 3.026, 8.981], [5.148, 6.56, 12.013], [3.524, 4.917, 7.713], [3.116, 3.634, 6.769], [1.572, 8.637, 9.146], [4.098, 6.416, 5.222], [4.021, 3.397, 11.428], [0.769, 2.7, 5.792], [3.612, 9.24, 16.056], [2.774, 8.664, 6.192], [2.64, 6.227, 7.354], [7.645, 1.622, 9.645], [5.498, 5.743, 5.854], [0.594, 4.441, 9.586], [1.29, 6.825, 5.266], [4.812, 10.078, 5.786], [3.912, 8.482, 10.354], [4.744, 3.467, 9.999], [1.472, 6.674, 10.956], [2.406, 0.127, 10.552], [6.309, 0.128, 5.98], [5.06, 5.32, 7.36], [7.44, 7.263, 13.46], [7.6, 6.049, 11.272], [3.583, 4.454, 9.266], [6.863, 2.955, 7.423], [2.055, 2.389, 6.749], [5.109, 2.142, 9.13], [9.828, 9.448, 17.732], [10.346, 6.828, 7.607], [1.585, 2.335, 8.307], [8.13, 5.674, 8.701], [0.515, 0.931, 12.456], [7.663, 1.16, 11.226], [8.563, 10.343, 11.37], [6.619, 6.899, 5.798], [9.454, 9.316, 16.12], [10.382, 2.045, 10.229], [5.921, 6.952, 9.552], [3.594, 10.123, 8.221], [2.75, 7.057, 5.961], [6.202, 1.063, 11.796], [6.144, 4.304, 10.002], [6.236, 8.823, 11.499], [6.418, 1.572, 5.22], [9.166, 7.465, 5.366], [8.591, 2.244, 12.136], [3.431, 10.082, 6.614], [10.021, 4.987, 5.855], [7.791, 7.989, 6.08], [2.642, 0.963, 6.25], [6.151, 4.342, 5.246], [6.517, 0.387, 7.565], [5.268, 7.736, 10.837], [7.854, 9.26, 15.876], [2.92, 9.474, 9.52], [1.545, 10.279, 11.891], [9.66, 3.036, 7.776], [6.921, 5.679, 9.806], [9.029, 7.041, 8.527], [10.364, 6.546, 5.996], [6.956, 3.012, 5.79], [6.589, 1.735, 8.45], [8.534, 3.008, 5.393], [9.867, 3.431, 6.201], [0.453, 3.453, 12.541], [6.638, 6.11, 12.671], [7.341, 9.453, 5.527], [5.789, 7.758, 23.49], [8.182, 9.506, 21.483], [2.982, 0.757, 23.438], [4.398, 1.922, 15.925], [5.46, 2.507, 21.679], [9.598, 0.754, 21.968], [5.789, 0.758, 23.491], [2.932, 9.508, 21.481], [8.266, 6.113, 19.174], [0.645, 2.674, 16.069], [1.066, 2.939, 18.751], [2.893, 2.315, 19.363], [0.977, 7.18, 17.111], [6.933, 9.506, 23.068], [3.8, 2.724, 17.663], [7.996, 2.407, 19.308], [4.347, 7.757, 21.964], [4.001, 5.952, 17.698], [3.205, 9.496, 19.352], [4.362, 9.352, 17.56], [9.396, 7.688, 19.905], [5.46, 6.006, 21.678], [2.931, 2.508, 21.481], [0.54, 0.754, 23.494], [2.931, 6.01, 21.482], [7.243, 8.276, 18.437], [8.23, 4.258, 23.442], [5.199, 4.397, 17.838], [1.685, 6.004, 23.069], [5.789, 4.258, 23.492], [0.21, 9.506, 21.681], [2.732, 2.815, 14.708], [6.934, 6.006, 23.069], [1.684, 2.505, 23.068], [8.967, 2.704, 17.568], [6.934, 2.506, 23.069], [0.539, 4.255, 23.496], [2.98, 4.257, 23.437], [4.196, 7.78, 19.923], [1.927, 8.041, 18.699], [8.181, 2.508, 21.484], [1.014, 4.212, 14.624], [1.27, 5.412, 16.162], [2.981, 7.758, 23.44], [9.597, 7.755, 21.969], [4.348, 4.258, 21.964], [4.194, 0.755, 19.888], [9.102, 4.295, 19.661], [6.305, 3.176, 19.015], [2.996, 6.182, 19.342], [0.209, 6.005, 21.682], [9.481, 0.812, 19.805], [1.245, 5.61, 18.609], [6.884, 5.552, 17.851], [0.209, 2.505, 21.684], [6.39, 9.768, 17.207], [3.896, 4.279, 19.776], [10.136, 10.672, 15.547], [0.541, 7.755, 23.493], [1.686, 9.504, 23.068], [9.597, 4.255, 21.97], [2.437, 5.028, 13.364], [8.23, 7.757, 23.443], [8.23, 0.756, 23.441], [7.259, 0.401, 18.623], [8.557, 9.45, 19.395], [4.349, 0.758, 21.966], [0.051, 4.232, 17.586], [5.459, 9.508, 21.678], [1.949, 0.492, 18.783], [8.181, 6.009, 21.484], [2.61, 10.182, 13.088], [9.526, 6.123, 17.612], [0.555, 9.004, 11.571], [7.747, 2.783, 15.187], [1.445, 1.041, 14.643], [4.948, 10.367, 13.076], [6.108, 1.035, 16.333], [10.109, 7.921, 15.66], [6.458, 4.779, 13.5], [1.991, 4.674, 11.247], [4.363, 3.932, 13.602], [8.036, 6.388, 15.689], [9.522, 4.495, 15.051], [8.402, 8.383, 11.839], [4.964, 1.779, 13.973], [4.881, 9.185, 15.048], [3.007, 0.291, 15.919], [5.374, 3.766, 15.866], [0.16, 1.118, 17.775], [2.401, 8.21, 16.023]]}, "run_times": ["melt and quench of 2 cells with the learned potential PET-MAD, 64 runs (163 atoms): 2,223 to 6,086 s each on 4 vCPUs (AMD EPYC, Intel Xeon).", "r²SCAN relaxation, 128 runs (163 atoms): 107 to 1,267 s each on 16 vCPUs (AMD EPYC, Intel Xeon).", "HSE06 single point, 4 runs (163 atoms): 440 to 743 s each on 16 vCPUs (AMD EPYC)."]}